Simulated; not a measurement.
{"formula": "TiO2", "space_group": "I4_1/amd", "property": "point defect", "of": {"defect": "interstitial Mo"}, "method": {"name": "HSE06 supercell at one k-point, with the atoms relaxed from where r²SCAN left them after a search in PBEsol, and corrected for its size, with r²SCAN's changes of energy in a larger supercell of 144 atoms", "program": "VASP 6.6.1, with our DFT code for the band gap and the permittivities, and pydefect 0.10.1 for the correction", "known_error": "Twelve levels of V to Ni in five semiconductors, none an oxide or halide, lay 0.2 eV too near the valence band on average and up to 0.75; those tests had no larger supercell, no relaxation in the hybrid and no 4d or 5d guest. This method failed a later check on impurities of many sorts, though it would have passed without the cases in Ge. It missed 11 of 52 measured levels, and we allowed at most a fifth. With each missed one put at a band edge, it was off by 17% of the gap on average, and a guess of mid-gap by 24%. That leaves out 54 more, which it hadn't settled or hadn't been run for. Of the 33 in hosts other than Ge it missed 2, and was off by 9%, against that guess's 24%."}, "notes": ["Charges from +6 to +2 were calculated, in a supercell of 72 atoms whose images lie 9.6 Å apart. There, at one mean-value k-point, away from Γ, VASP relaxed 20 defect structures with PBEsol, and then, with r²SCAN, the best at each charge that the defect held. A relaxation stops, often at its first step in the second functional, once it is predicted to gain under 4 meV more in the first or 8 meV in the second, and that gain is counted. One that runs out of steps may have up to 50 meV left. The size correction (after Kumagai and Oba) uses a static permittivity of 27 to 57 by axis.", "Each charge's spin was chosen at a k-point that splits degenerate levels, and in PBEsol unless another came close there, so a higher one may be the true one. Only its likeliest places were calculated, so a lower one may have been missed. Only the nearest neighbours are listed, so longer bonds may be left out.", "In such a compound of Ti, HSE06's gap may be too wide as well as too narrow, and the levels' depths err with it.", "The remaining notes are on the crystal's structure and ground state.", "The gap in r²SCAN is typically 20 to 30% too narrow, by our tests."], "caution": "Some of these results are doubtful; see the notes after them.", "structure": {"origin_choice": 2, "cell": {"a": 3.778, "c": 9.583}, "sites": [["Ti", "4a", 0, 0.75, 0.125], ["O", "8e", 0, 0.25, 0.0823]], "relaxed_in": "r²SCAN", "starting_structure": "a measured one from the Crystallography Open Database"}, "values": {"host_band_gap_eV": 3.67, "stable_charges": null, "transition_levels": [{"charges": "+6/+5", "above_valence_band_eV": 1.87, "below_conduction_band_eV": 1.8}, {"charges": "+5/+4", "above_valence_band_eV": 2.59, "below_conduction_band_eV": 1.08}, {"charges": "+4/+3", "above_valence_band_eV": 2.92, "below_conduction_band_eV": 0.75}, {"charges": "+3/+2", "above_valence_band_eV": 3.27, "below_conduction_band_eV": 0.4}, {"charges": "+2/+1", "above_valence_band_eV": null, "below_conduction_band_eV": null}, {"charges": "+1/0", "above_valence_band_eV": null, "below_conduction_band_eV": null}], "capture_of_a_carrier": {"charge_before": 5, "captures": "hole", "zero_phonon_line_eV": 1.87, "relaxation_energy_eV": 0.94, "mean_phonon_energy_meV": 81, "huang_rhys_factor": 11.6, "classical_barrier_to_nonradiative_capture_eV": 0.23, "emission_peak_if_radiative_eV": 0.93, "emission_width_at_300_K_eV": 0.68}}, "ground_state": {"method": "r²SCAN", "program": "our DFT code", "energy_above_hull_meV_per_atom": 0, "magnetic_order": "none"}, "notes_on_the_results": {"notes": ["VASP then relaxed the perfect cell and five of the defect's structures in HSE06, on the same lattice. The perfect cell's atoms moved by up to 0.01 Å, which gained 0.03 eV, and the defect's structures were given the same moves beforehand. The valence-band top is the perfect cell's highest level, moved by r²SCAN's step from its k-point to the true top. The gap of 3.67 eV is HSE06's by our DFT code on r²SCAN's structure, plus the 0.03 eV by which relaxing widened it at the cell's k-point.", "With r²SCAN, VASP also relaxed the states that are stable or nearly so in a larger supercell, of 144 atoms whose images lie 12.2 Å apart, and corrected them likewise. That changed their energies by +0.30 eV at +6, +0.12 eV at +5, +0.13 eV at +4, +0.05 eV at +3 and −0.02 eV at +2. HSE06 wasn't run in that cell, and its energies at those charges are given the same changes. A still larger cell might move a level by up to as much again, either way.", "As the Fermi level rises through the gap, the defect's charge seems to go from +6 to +5, then +4, then +3, then +2, then +1, then 0. (+6/+5) lies 1.87 eV above the valence-band top and 1.80 eV below the conduction-band bottom. (+5/+4) lies 2.59 eV above the valence-band top and 1.08 eV below the conduction-band bottom. (+4/+3) lies 2.92 eV above the valence-band top and 0.75 eV below the conduction-band bottom. (+3/+2) lies 3.27 eV above the valence-band top and 0.40 eV below the conduction-band bottom. (+2/+1) isn't settled: at a charge of +1, its electron might trap itself in so polar a crystal, and no distortion that would trap it was calculated. (+1/0) isn't settled: at a charge of +1, its electron might trap itself in so polar a crystal, and no distortion that would trap it was calculated. It isn't known whether the defect can turn negative.", "Counting from the valence-band top, the study from r²SCAN's energies, in HSE06's gap of 3.64 eV on r²SCAN's structure, has (+6/+5) at 1.94 eV; (+5/+4) at 2.44 eV; (+4/+3) at 2.72 eV; (+3/+2) at 3.00 eV; (+2/+1) not settled; (+1/0) not settled. Not all of that study's levels are settled.", "At a charge of +4, with two unpaired electrons and 78% of the atoms' spin on one Mo, it has 5 O at 1.88 to 2.02 Å. At a charge of +3, with one unpaired electron and 74% of the atoms' spin on one Mo, it has 5 O at 1.89 to 2.06 Å. At a charge of +5, with one unpaired electron and 79% of the atoms' spin on one Mo, it has 5 O at 1.75 to 1.94 Å. At a charge of +2, it has 5 O at 1.95 to 2.12 Å. At a charge of +6, it has 5 O at 1.75 to 1.87 Å.", "The defect's own relaxation in HSE06 gained 0.07 eV at +6, 0.06 eV at +5, 0.05 eV at +4, 0.03 eV at +3 and 0.03 eV at +2.", "At a charge of +5 the defect can capture a hole from the valence-band top, which frees 1.87 eV. The atoms then move, by 1.7 amu^½ Å in mass-weighted distance, and give 0.94 eV to phonons, so the emission peaks at 0.93 eV. Of that relaxation, 0.36 eV is the correction for the cell's size, mostly for the ions' polarisation beyond it. The motion and its forces are only those within the cell. By the forces that set off that motion, the phonons' mean energy is 81 meV, and so the Huang–Rhys factor is 12. That makes the band 0.65 eV wide at half its height in the cold, and 0.68 eV at 300 K. The two states' parabolas cross 0.23 eV up, which is the classical barrier to capture without light. Any error in HSE06's gap passes into these energies. Stiff modes rule the phonons' mean energy, so the Huang–Rhys factor is a lower bound. This isn't the light of a transition within Mo's own d or f shells, which wasn't calculated. In our one test, HSE06 put the emission of C in GaN 0.6 eV too low.", "Where Mo has a partly filled d or f shell, its levels are less sure, since its starting structures and spins come from semilocal functionals, and a hybrid too can misplace such a shell. At a charge of +6 the correction for the cell's size is 3.0 eV. It takes the charge as a point, and hasn't been tested here at so high a charge, so what rests on that state is less sure than usual.", "In r²SCAN another spin lay about as low at a charge of +2. The hybrid may not have been run with that spin, so such a charge may be more stable than it seems here.", "This defect has no settled list of stable charges in HSE06 or DD-RSH-CAM, so the functionals aren't compared on those, or on whether it has donor or acceptor levels. Of the levels that can be compared, (+5/+4) differs most: r²SCAN, HSE06 and DD-RSH-CAM put it 67%, 71% and 62% of the way up their gaps, and differ by 9% of the gap. Levels that aren't settled in r²SCAN, HSE06 or DD-RSH-CAM are left out of this comparison, and the functionals may differ more on those. These results aren't independent: each hybrid starts from r²SCAN's structures and spins and tries no other charge, and r²SCAN takes HSE06's band edges.", "Across a series of dopants between the atoms in this crystal, r²SCAN, HSE06 and DD-RSH-CAM mostly agree on the trend of the levels that all three give as values. Among 14 dopants, 55 pairs of those levels have the same charges and lie at least 5% of the gap apart in some functional, and all three put 48 of these pairs in the same order. That leaves out any level that one of them doesn't settle, on which they may agree less. On whether a dopant can turn positive, negative, both or neither anywhere in the gap, they agree for 9 of the 9 whose stable charges all three give."]}, "run_times": {"this_property": ["Our DFT code, r²SCAN single point (6 atoms, 147 k-points): 3 s on 4 vCPUs (AMD EPYC).", "Our DFT code, HSE06 single point with band energies (6 atoms, 147 k-points, bands at 5 k-points): 23 s on 16 vCPUs (AMD EPYC).", "Our DFT code, r²SCAN single point with band energies (6 atoms, 243 k-points, bands at 4 k-points): 7 s on 4 vCPUs (AMD EPYC).", "Our DFT code, r²SCAN DFPT Γ-point phonons, permittivity and Born charges with their ground state (6 atoms, 200 k-points, further k-points of its own for the field's response): 23 s on 4 vCPUs (Intel Xeon).", "pydefect, finite-size charge corrections, 39 runs: 1 to 4 s each on 4 vCPUs (AMD EPYC), summing to 88 s.", "Its runs, timed or not, include those on the perfect crystal, and the semilocal search for the defect's structures."]}}